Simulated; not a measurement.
{"step": "Rh(C2H5)Cl2* + H* → RhCl2* + C2H6*", "face": "Rh(111)", "about": "Part of a network of reactions for the thermal atomic layer deposition of Rh on itself. The slab was cut from the crystal at rev-vdW-DF2's lattice (a = 3.811 Å), and is 6.6 Å thick, with its lowest 50% of atoms held. In rev-vdW-DF2's tests of this slab with Cl, CO and an adatom, a finer k-mesh than the energies' moved an energy of adsorption by up to 0.01 eV (0.6%), a wider cell (where the site was the same) by 0.04 eV (2.1%), and more held layers by 0.06 eV (3.0%), where the percentages are of those energies' mean size. The clean slab has no moment in rev-vdW-DF2, but r²SCAN+rVV10 has a magnetic state that is 3 meV an atom lower, which isn't used.", "method": "Plane-wave PAW DFT in our DFT code. rev-vdW-DF2 made the structures and vibrations, from starts that learned potentials proposed, and r²SCAN+rVV10, optB88-vdW and RPBE are single points on those structures. optB88-vdW is close kin to rev-vdW-DF2, so their agreement shows little, and RPBE has no dispersion, so it binds large fragments too weakly. A star marks what is adsorbed. Each fragment is alone in its cell on a clean face, where a film that grows is crowded and rough. Energies are electronic, with no zero-point energy unless they say so. The slab is Rh64, with its lowest 32 atoms held, in a cell of 1.01 nm² by 25 Å, with a dipole correction. Its k-mesh is 2×2 shifted for structures and 3×3 shifted for energies, which are extrapolated from a Gaussian smearing of 0.2 eV. Each energy had a search for lower electronic states. rev-vdW-DF2's also tested for a magnet, and the other methods have spin only where it found one. Wavenumbers are with the slab held still, so by the reduced mass the stretch of a bond to one of its atoms is too low, by up to about half where that atom is much the lighter. Reactants and products are each at their lowest found, and apart, from runs that aren't among those timed here. Atoms count as bonded within 1.22 times the sum of their covalent radii plus 0.1 Å, and hollows of different stacking aren't told apart.", "search": "The learned potential PET-MAD began 18 scans and 40 guesses with the bonds half made, and refined the lowest, which it also tried at 24 other places. Another learned potential climbed from 32 copies of the lowest tops. DFT tried 3 of the lowest paths, and a lower one may exist. Moves between sites and conformers are taken to be faster than the step. One calculator jumped between all these structures, which is the likely cause of any warning on its trajectory's energy.", "known_errors": ["Against 15 barriers of small molecules on Ru, Rh, Ir and NiAl, derived from measurements (three are those of functionals that match molecular beams, one of them RPBE), the mean absolute error was 0.41 eV (46% of the mean size) in rev-vdW-DF2, 0.50 (55%) in r²SCAN+rVV10, 0.35 (39%) in optB88-vdW and 0.16 (18%) in RPBE. On average rev-vdW-DF2 put the 7 from the gas 0.56 eV (77%) too low, the 5 splittings on the surface 0.29 eV (31%) too low and the 3 recombinations 0.28 eV (22%) too high. In rev-vdW-DF2, 29 differences between them of over 0.2 eV (0.87 on average) were 58% off, and 86% had the right sign. So rev-vdW-DF2 missed our pass mark (0.2 eV and 25%, with differences under 50% off and 85% right in sign). RPBE met it. Trends between faces are barely tested. No measured case had a halogen, a precursor or a large ligand, or was on Mo or a silicide.", "In all 26 whole reactions that were checked against tabulated enthalpies (of metal halides, carbonyls and RuO₄), all four methods put the way from the gaseous precursor to the film too far uphill, by a mean 1.6 to 1.9 eV a molecule (47% to 57% of the mean size). Their spread doesn't show this error, and how it's shared among the steps is unknown.", "A random 162 steps were searched again on PET-MAD alone, about three times as hard and from another seed. In rev-vdW-DF2 its top was over 0.1 eV lower (about 14% of a typical barrier) in 24, and that much higher in 11. Only 10 of the lower ones were converged saddles that lead to the products, and those were at most 0.5 eV lower.", "As a test of the program alone, VASP made r²SCAN+rVV10 single points on the same structures for 1099 steps of smaller fragments without spin. Its barriers differed from our DFT code's by a mean 0.004 eV (0.6% of their mean size), and by at most 0.03."], "outcome": "The top is a saddle that was converged on DFT's forces, with a negative curvature along its mode. DFT relaxations from its two sides gave the structures before and after it. Those could stop at 0.05 eV/Å, so either may be a shelf and no true minimum.", "top_above_the_reactants_eV": {"rev-vdW-DF2": 0.77, "r²SCAN+rVV10": 0.83, "optB88-vdW": 0.8, "RPBE": 0.63, "range": "0.20 eV, 26% of their mean size (0.06 eV without RPBE)"}, "reaction_energy_eV": {"rev-vdW-DF2": -0.05, "r²SCAN+rVV10": 0.05, "optB88-vdW": -0.15, "RPBE": -0.35, "range": "0.40 eV, 267% of their mean size (0.20 eV without RPBE)", "signs": "differ"}, "rates": {"about": "By transition-state theory, at kT/h over the highest in free energy of the top and the two sides, with no tunnelling, diffusion or count of equivalent paths. Where two fragments meet, a constant is per site, and is to be multiplied by both coverages. The adsorbate's atoms vibrate harmonically on a rigid slab, with imaginary modes and those under 50 cm⁻¹ raised to that, which understates the entropy of what is loosely bound.", "°C": [200, 300, 400], "forward": {"rev-vdW-DF2_zero_point_change_to_the_top_eV": 0.04, "rev-vdW-DF2_prefactor_over_the_top_at_300_°C_per_s": "1.7e+13", "log10_rate_constant_per_s": {"rev-vdW-DF2": [4.6, 6.1, 7.2], "r²SCAN+rVV10": [3.9, 5.6, 6.8], "optB88-vdW": [4.3, 5.9, 7.0], "RPBE": [6.1, 7.4, 8.3], "range": [2.2, 1.8, 1.5], "range_without_RPBE": [0.7, 0.5, 0.4]}}, "backward": {"rev-vdW-DF2_zero_point_change_to_the_top_eV": -0.09, "rev-vdW-DF2_prefactor_over_the_top_at_300_°C_per_s": "3.5e+11", "log10_rate_constant_per_s": {"rev-vdW-DF2": [3.8, 5.2, 6.1], "r²SCAN+rVV10": [4.2, 5.5, 6.4], "optB88-vdW": [2.4, 4.0, 5.2], "RPBE": [2.0, 3.7, 4.9], "range": [2.2, 1.8, 1.5], "range_without_RPBE": [1.8, 1.5, 1.2]}}}, "in_rev-vdW-DF2": {"apart": {"Rh(C2H5)Cl2*": "Rh to 3 Rh; Cl to 1 Rh; Cl to 3 Rh", "H*": "H to 3 Rh", "RhCl2*": "Rh to 3 Rh; Cl to 2 Rh; Cl to 1 Rh", "C2H6*": "no bond to the slab"}, "along_the_path": {"before": {"eV_against_the_top_on_the_structures_mesh": -0.32, "parting_Rh1–C2_Å": 2.07, "forming_C2–H11_Å": 2.47, "bonded": "Rh to 3 Rh; Cl to 2 Rh (×2); H to 1 Rh"}, "top": {"eV_against_the_top_on_the_structures_mesh": 0.0, "parting_Rh1–C2_Å": 2.16, "forming_C2–H11_Å": 1.63, "bonded": "Rh to 3 Rh; Cl to 2 Rh (×2)"}, "after": {"eV_against_the_top_on_the_structures_mesh": -0.81, "parting_Rh1–C2_Å": 4.57, "forming_C2–H11_Å": 1.12, "bonded": "Rh to 3 Rh; Cl to 1 Rh; Cl to 2 Rh"}}, "at_the_top": {"bonds_to_the_slab_Å": {"Rh1–Rh(s)": [2.57, 2.83, 2.83], "Cl9–Rh(s)": [2.47, 2.51], "Cl10–Rh(s)": [2.47, 2.49]}, "own_bonds_Å": {"Rh1–C2": 2.16, "C2–C5": 1.52, "Rh1–Cl9": 2.36, "Rh1–Cl10": 2.36, "Rh1–H11": 1.56}, "bader_charge_e": -0.37, "bader_charges_e": {"Rh1": 0.34, "C2": -0.11, "C5": 0.04, "Cl9": -0.38, "Cl10": -0.38}, "work_function_eV": {"clean": 5.43, "with_it": 4.57}, "d_band_centre_of_the_bonded_atoms_when_clean_eV": -1.77, "largest_move_of_a_slab_atom_Å": 0.07, "wavenumbers_cm-1": "775i 11i 47 69 72 84 107 121 146 175 183 221 230 243 266 422 568 698 889 956 1017 1143 1207 1364 1398 1434 1442 2043 2883 2932 2986 2991 3024", "structure_Å": "Rh1 0.00 0.00 2.23; C2 -1.03 0.67 4.01; H3 -0.22 0.21 4.61; H4 -0.96 1.76 4.13; C5 -2.40 0.13 4.39; H6 -2.63 0.39 5.43; H7 -3.19 0.55 3.76; H8 -2.44 -0.97 4.30; Cl9 1.29 1.97 2.07; Cl10 -1.05 -2.10 2.07; H11 -1.32 0.82 2.41; Rh(s) 1.70 0.57 0.04; Rh(s) 0.36 -1.76 0.04; Rh(s) -1.08 0.62 -0.01; Rh(s) 0.29 2.96 0.04; Rh(s) -2.42 -1.73 0.04"}}, "run_times": ["a search for a fragment's poses with the learned potential PET-MAD (74 atoms): 536 s on 16 vCPUs (AMD EPYC).", "a search for a step's saddles with the learned potential PET-MAD (75 atoms): 1,271 s on 16 vCPUs (AMD EPYC).", "rev-vdW-DF2 search for a saddle and its ends in our DFT code, with the learned potential PET-MAD choosing the steps, 2 runs (75 atoms): 488 to 1,494 s each on 16 vCPUs (AMD EPYC, Intel Xeon).", "rev-vdW-DF2 relaxation of a slab in our DFT code (64 atoms): 27 s on 16 vCPUs (AMD EPYC).", "rev-vdW-DF2 single point on a slab in our DFT code, with a search for lower electronic states, 3 runs (64 to 75 atoms): 18 to 314 s each on 16 vCPUs (AMD EPYC).", "r²SCAN+rVV10 single point on a slab in our DFT code, with a search for lower electronic states, 2 runs (64 to 75 atoms): 101 to 259 s each on 16 vCPUs (AMD EPYC, Intel Xeon).", "optB88-vdW single point on a slab in our DFT code, with a search for lower electronic states, 2 runs (64 to 75 atoms): 40 to 142 s each on 16 vCPUs (AMD EPYC, Intel Xeon).", "RPBE single point on a slab in our DFT code, with a search for lower electronic states, 2 runs (64 to 75 atoms): 29 to 45 s each on 16 vCPUs (AMD EPYC).", "searches for saddles and their ends with a learned potential, and not DFT (75 atoms): 19 s on one shared H100.", "rev-vdW-DF2 force constants of an adsorbate by finite differences in our DFT code, 2 runs (75 atoms): 449 to 1,084 s each on 16 vCPUs (AMD EPYC)."]}